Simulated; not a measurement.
{"formula": "LiAgMn2Cl6", "space_group": "R3", "property": "magnetic ordering temperature, exchange couplings and magnons", "method": {"name": "r²SCAN+U (U = 1.7 eV on Mn) fit to collinear orders' energies, with a classical Monte Carlo", "program": "The DFT code and UppASD 6.0.2", "known_error": "On oxides and fluorides with a U it was mostly too low, and came within a quarter of the measured ordering temperature for 7 of 9 in our first test but only 1 of 11 in a second, where it gave 0.1 to 2 times the measured one, and it was far too high for a ferromagnetic iodide."}, "notes": ["The couplings are from the energies of collinear orders, with the relaxed crystal held. 14 runs were made, in cells of up to 20 atoms. The k-meshes have 24 to 50 points.", "The Curie–Weiss temperature is much rougher than an ordering temperature, and can have the wrong sign where couplings compete.", "A coupling's neighbours are the number of such pairs that an atom of its first site has, on average.", "With the same couplings, quantum spins S would have mean-field and Curie–Weiss temperatures (S + 1)/S times as large as these classical ones.", "With a U the couplings and magnons may still be too strong. Classical spins order too low, which can hide that in the temperature.", "An element's sites are numbered as they come in the structure.", "The remaining notes are on the crystal's structure and ground state.", "In our tests on five chlorides and bromides, the gap in r²SCAN with a U was up to 1.5 eV too narrow.", "r²SCAN+U can choose the wrong magnetic order, or give one to a crystal that really has none."], "values": {"curie_temperature_K": 68, "mean_field_temperature_K": 95, "curie_weiss_temperature_K": -102, "model_keeps_the_order": true, "magnon_bandwidth_meV": 10.0, "mean_spins_with_what_they_induce_μB": {"Mn1": 5.0, "Mn2": 5.0}, "chief_couplings": [{"pair": "Mn1–Mn2", "distance_Å": 4.68, "neighbours": 3, "spins": "opposed", "J_meV": -4.19}, {"pair": "Mn1–Mn2", "distance_Å": 4.87, "neighbours": 3, "spins": "opposed", "J_meV": -4.27}, {"pair": "Mn1–Mn2", "distance_Å": 8.03, "neighbours": 3, "spins": "opposed", "J_meV": -0.04}, {"pair": "Mn2–Mn2", "distance_Å": 6.53, "neighbours": 6, "spins": "parallel", "J_meV": -0.08}, {"pair": "Mn2–Mn2", "distance_Å": 6.97, "neighbours": 6, "spins": "parallel", "J_meV": -0.11}, {"pair": "Mn1–Mn1", "distance_Å": 6.97, "neighbours": 6, "spins": "parallel", "J_meV": -0.12}]}, "structure": {"cell": {"a": 6.528, "c": 17.573}, "sites": [["Li", "3a", 0, 0, 0], ["Ag", "3a", 0, 0, 0.4829], ["Mn", "3a", 0, 0, 0.1967], ["Mn", "3a", 0, 0, 0.6882], ["Cl", "9b", 0.0188, 0.6774, 0.2692], ["Cl", "9b", 0.0494, 0.3479, 0.7662]], "relaxed_in": "r²SCAN+U (U = 1.7 eV on Mn)", "starting_structure": "a calculated one from the Alexandria database"}, "ground_state": {"method": "r²SCAN+U", "program": "dft", "energy_above_hull_meV_per_atom": 21, "magnetic_order": "ferrimagnetic"}, "notes_on_the_results": {"notes": ["They are fitted to E = −Σ J e·e over pairs of unit vectors, so a positive J favours parallel spins. There are 7 couplings, out to 8.0 Å, which take in those of longer bonds. Of the couplings, 1 is too small to tell from none, and taken as none. The fit misses the energies by 0.04 meV per spin, where those energies span 26 meV per spin.", "All of one atom's couplings add up to: Mn1 +24.7, Mn2 +24.3 meV. In such a sum each counts as positive where it favours this order. In the model, parallel spins lie 25 meV per spin above this order, with the structure held.", "In the model this order is stable against every small turn, so no spiral, canting or other order lies lower.", "The magnons are from linear spin-wave theory without anisotropy, and long waves travel at 4.3 km/s.", "The remaining notes are on the crystal's structure and ground state.", "Its opposed Mn moments are equal, as in an antiferromagnet, and it counts as ferrimagnetic only because no symmetry relates their sites."]}, "run_times": {"this_property": ["r²SCAN+U single point, 7 runs (spin-polarised): from 16 s (10 atoms, 50 k-points) to 30 s (20 atoms, 25 k-points) on 4 vCPUs (Intel Xeon), summing to 3.0 min.", "r²SCAN+U single point, 7 runs (20 atoms, 24 k-points, spin-polarised): 10 to 22 s each on 16 vCPUs (Intel Xeon), summing to 2.0 min.", "UppASD, classical Heisenberg Monte Carlo temperature scan with the model's ground state and spin waves (2 spins and 18 couplings per cell, supercells of some thousands of spins): 20 s on 16 vCPUs (AMD EPYC).", "Together these used 49 vCPU-minutes."]}}